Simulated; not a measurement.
{"formula": "Y6CTe5", "space_group": "C2/m", "property": "electric field gradients and quadrupole couplings", "method": {"name": "r²SCAN+rVV10", "program": "dft", "known_error": "In our tests on 74 crystals, 83 quadrupole couplings of various elements lay typically 10% from the measured ones, and within 25% four times in five, though small ones can be far off."}, "notes": ["The gradients are for atoms at rest. Vzz is the tensor's principal value of largest size. A site's number counts its element's sites in the structure's order.", "Spin–orbit coupling is left out, which can move the gradients at and beside Te. In our tests it moved some heavy elements' by next to nothing, and Bi's in Bi₂Se₃ by over half."], "caution": "Some of these results are doubtful; see the notes after them.", "values": {"sites": {"Y1": {"Vzz_1e21_V_per_m2": -2.52, "asymmetry": 0.47}, "Y2": {"Vzz_1e21_V_per_m2": -3.21, "asymmetry": 0.35}, "C": {"Vzz_1e21_V_per_m2": 0.27, "asymmetry": 0.02, "Vzz_axis": "towards a neighbouring Y"}, "Te1": {"Vzz_1e21_V_per_m2": -9.8, "asymmetry": 0.69}, "Te2": {"Vzz_1e21_V_per_m2": -6.35, "asymmetry": 0.01}, "Te3": {"Vzz_1e21_V_per_m2": -6.01, "asymmetry": 0.23}}}, "structure": {"cell": {"a": 7.402, "b": 12.738, "c": 7.282, "beta": 109.48}, "sites": [["Y", "4i", 0.2045, 0, 0.7757], ["Y", "8j", 0.2097, 0.1406, 0.2115], ["C", "2a", 0, 0, 0], ["Te", "2d", 0, 0.5, 0.5], ["Te", "4g", 0, 0.336, 0], ["Te", "4h", 0, 0.18, 0.5]], "relaxed_in": "r²SCAN+rVV10", "starting_structure": "a calculated one from the Alexandria database"}, "ground_state": {"method": "r²SCAN+rVV10", "program": "dft", "energy_above_hull_meV_per_atom": 0, "magnetic_order": "none"}, "notes_on_the_results": {"notes": ["By Löwdin's projections, C's p orbital along the axis of Vzz holds 1.14 electrons, and the two across it 1.16 each on average. These counts move charge from anions to cations, so they compare only between sites with like neighbours, and to about 0.03 electron. In our tests an imbalance of under 0.2 electron followed the gradient poorly.", "At Y1, Y2, Te1, Te2 and Te3, a coarser mesh of k-points may change the gradient by up to a quarter, or by 0.04 × 10²¹ V/m² where it is small."]}, "run_times": {"this_property": ["r²SCAN+rVV10 single point with electric field gradients, 2 runs (12 atoms): 18 s (288 k-points) and 28 s (600 k-points) on 16 vCPUs (AMD EPYC).", "r²SCAN+rVV10 single point (12 atoms, 288 k-points): 23 s on 16 vCPUs (AMD EPYC).", "Together these used 18 vCPU-minutes."]}}